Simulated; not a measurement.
{"formula": "CaBiO3", "space_group": "P2_1/c", "property": "spin–orbit splittings at the band edges", "method": {"name": "r²SCAN with spin–orbit coupling", "program": "dft", "known_error": "In our tests on 11 semiconductors with no atom heavier than tellurium, r²SCAN's split-off energies were typically 5% under the measured ones (in Carrier and Wei, arXiv:cond-mat/0403409), while its gaps are usually too narrow, and its spin splittings have had only one test against measurement (Sakano et al., arXiv:1205.3005)."}, "notes": ["The bands, and so the gap, were made self-consistent with spin–orbit coupling, with no atom moved.", "The crystal has an inversion, which with time reversal keeps every level twofold, so no band's spins are split.", "Coordinates of k are in the reciprocal axes of the conventional cell.", "The remaining notes are on the crystal's structure and ground state.", "With spin–orbit coupling a gap in r²SCAN is usually too narrow, so it needn't be nearer the real one than the gap without."], "values": {"r²SCAN_gap_without_the_coupling_eV": 1.03, "r²SCAN_gap_with_the_coupling_eV": 0.93, "valence_top_at": "zone-boundary point k = (0.5, 0.5, 0)", "conduction_bottom_at": "zone-boundary point k = (0.5, 0, 0)", "valence_spin_splitting_meV": 0, "valence_spin_splitting_coefficient_α_eV_Å": 0, "conduction_spin_splitting_meV": 0, "conduction_spin_splitting_coefficient_α_eV_Å": 0}, "structure": {"cell": {"a": 5.744, "b": 6.014, "c": 10.081, "beta": 124.41}, "sites": [["Ca", "4e", 0.228, 0.0566, 0.7445], ["Bi", "2a", 0, 0, 0], ["Bi", "2d", 0.5, 0, 0.5], ["O", "4e", 0.1395, 0.1807, 0.4393], ["O", "4e", 0.2458, 0.7087, 0.4213], ["O", "4e", 0.3971, 0.0692, 0.265]], "relaxed_in": "r²SCAN", "starting_structure": "a calculated one from the Open Quantum Materials Database"}, "ground_state": {"method": "r²SCAN", "program": "dft", "energy_above_hull_meV_per_atom": 20, "magnetic_order": "none"}, "notes_on_the_results": {"notes": ["Without the coupling, neither edge is a threefold level that lies clear of the other bands, so no split-off energy is given.", "The remaining notes are on the crystal's structure and ground state.", "The crystal's relaxation began in space group P2_1 with 20 atoms in the primitive cell, and ended within 0.03 Å of the higher symmetry of space group P2_1/c.", "The crystal lies 20 meV per atom above another structure of this formula, one from OQMD in space group R3.", "At its size, the gap in r²SCAN is typically 20 to 40% too narrow, by our tests, and can be under half the real one."]}, "run_times": {"this_property": ["r²SCAN+SOC single point with band energies (20 atoms, 36 k-points, with a search for the band edges over many further k-points): 43 s on 16 vCPUs (AMD EPYC)."]}}